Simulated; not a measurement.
{"material": "amorphous SiO₂/largely crystalline HfO₂ with an oxide layer of 50% Ce and 50% Ge", "family": "dipole layers between amorphous silica and largely crystalline hafnia", "design": {"dopant": "Ge", "codopant": "Ce", "share": 50}, "added_cations_1e14_per_cm2": {"Ce": 3.63, "Ge": 3.63}, "method": "Learned potentials made this structure. NEP89 quenched the two films, and PET-MAD relaxed them, and then, with every mass set to 25 u, melted the middle of the stack at 5000 K, held it at 3200 K for 4.5 ps, cooled it to 1400 K in 9 ps and then to 100 K, and relaxed it. r²SCAN at 500 eV (PAW, Γ point, dipole correction) then relaxed it for up to 12 steps, towards 0.12 eV/Å. Atoms tagged 0 stayed where the potentials put them, and those tagged 2 moved as one body. The undoped stacks' and crystalline oxides' values were calculated beforehand in the DFT code, with the same PAW files. A threshold shift is the vacuum step of a blank, which is the same stack with a layer of HfO₂, less this stack's.", "check_against_measurements": "This method missed its check: for six elements, differences between mean shifts were 0.32 V off, where 0.25 was allowed and predicting no change gives 0.44. That supports a large change's direction, and not its size. The other quantities are unchecked. No measured shift was compared for Ce. No measured shift was compared for Ge.", "limits": "There is no silicon channel, gate metal or fixed charge, and the layer was put at the interface by hand. The potentials have no explicit long-range electrostatics. PET-MAD's energies favour large dipoles more than r²SCAN's do, so it probably exaggerates differences between layers. The slab's free faces can set its gap. The melt's height is fixed by an assumed volume for each oxide, which the added thickness mostly repeats.", "note": "This is one small glass. Its step scatters from glass to glass by 0.6 to 1.2 V, depending on the layer, so only the mean of many is a prediction. A state's shares are as the DFT code divides it among the atoms, and another division would give other shares.", "zero_of_the_shifts": "The blank only adds HfO₂ to HfO₂, which should shift nothing, yet its vacuum step lies 0.26 ± 0.05 V from that of the stack with no layer, for an unknown cause. So the zero of these shifts is unsure by about that much, and those from the blank were mostly more negative than the measured ones.", "threshold_shift_of_all_cells_V": {"mean": -0.392, "standard_error": 0.061, "cells": 122, "mean_from_the_stack_with_no_layer": -0.126}, "r2SCAN": {"vacuum_step_hafnia_less_silica_eV": -0.682, "slab_gap_eV": 1.324, "highest_filled_state_shares": {"O": 0.95, "Si": 0.0, "Hf": 0.05, "Ce": 0.0, "Ge": 0.0}, "lowest_empty_state_shares": {"O": 0.03, "Si": 0.0, "Hf": 0.0, "Ce": 0.97, "Ge": 0.0}, "threshold_shift_V": -1.241, "largest_force_left_eV_per_angstrom": 0.047, "dopants": {"Ce": {"effective_coordination_number": 4.97, "oxygen_bond_angstrom": 2.235, "share_of_its_oxygens_on_Si": 0.24, "share_of_its_oxygens_on_Hf": 0.65}, "Ge": {"effective_coordination_number": 3.98, "oxygen_bond_angstrom": 1.743, "share_of_its_oxygens_on_Si": 0.38, "share_of_its_oxygens_on_Hf": 0.44}}, "Si_O_Si_bridges": 42, "oxygens_on_one_Si": 12, "O_O_bonds": 0}, "structure_from_the_learned_potentials": {"cell_angstrom": [10.5, 10.5, 29.0], "elements": "O O O O O Si O Si O O O O Si O Si O Si O Si O O O O Si O Si Si Si O Si O O O Si O Si Si O Si Si O O Si O O Si O Si O O O O O O O Si Si O O O O Si O O O O O O Si O O Si O O O O Hf O Hf Hf Hf Hf O O O O O O O Hf O O O O O O Hf O Hf Hf O O O O O O Hf O O O O Hf O Hf O O O Hf O Hf O O O O Hf O O O O O Hf Hf Hf O O Hf Hf O O Hf O Hf Hf Hf O O O O Ce O O Ge Ge Ge O O O O O O Ce O Ge O Ce O O Ce", "tags": "111010001010100110011111111010010001111111010010001100111010000001000010112111222221212221211121221211112122112121212222221122122212111112112112111111111111111111111111", "positions_angstrom": [[2.591, 3.132, 12.203], [2.363, 7.798, 9.824], [6.847, 3.927, 10.297], [7.817, 4.798, 7.876], [0.387, 0.52, 15.546], [1.522, 1.25, 6.125], [5.402, 3.393, 7.619], [4.64, 0.647, 6.256], [5.262, 2.331, 11.952], [2.52, 8.545, 5.305], [4.183, 4.241, 9.696], [1.077, 5.396, 6.606], [4.988, 10.225, 9.178], [9.558, 6.74, 7.837], [8.636, 4.002, 6.72], [0.811, 2.744, 9.705], [1.957, 7.508, 11.37], [3.071, 0.876, 6.011], [10.462, 2.067, 8.479], [2.725, 8.395, 12.573], [2.03, 5.902, 11.527], [7.841, 7.013, 9.564], [0.42, 7.949, 11.634], [8.4, 3.378, 10.236], [9.58, 1.151, 13.255], [7.27, 7.571, 13.038], [2.822, 9.872, 13.338], [1.106, 8.886, 6.022], [4.237, 3.062, 14.444], [4.436, 5.568, 5.624], [0.708, 10.421, 5.562], [8.903, 2.04, 9.395], [4.964, 9.688, 5.623], [10.241, 6.297, 6.418], [1.336, 2.779, 5.52], [6.918, 10.276, 14.508], [5.455, 4.777, 10.591], [6.704, 0.475, 13.047], [0.137, 0.168, 13.958], [5.43, 0.754, 12.082], [5.491, 6.301, 10.043], [9.309, 4.77, 9.852], [2.011, 4.146, 6.152], [5.592, 0.362, 10.522], [1.316, 8.785, 7.649], [4.153, 4.334, 8.104], [10.176, 9.122, 13.904], [5.995, 3.208, 6.095], [0.04, 7.7, 5.64], [4.352, 5.691, 7.245], [7.01, 8.7, 14.161], [8.798, 7.23, 12.726], [7.597, 3.036, 5.989], [9.241, 5.176, 5.75], [3.358, 10.036, 9.319], [10.268, 7.712, 13.111], [6.434, 7.607, 10.091], [9.753, 3.099, 7.461], [5.862, 8.814, 9.163], [5.626, 4.54, 5.23], [3.855, 8.33, 7.544], [4.02, 8.399, 5.914], [4.667, 7.1, 5.178], [5.421, 1.825, 5.491], [1.115, 1.322, 7.67], [4.145, 0.056, 12.772], [2.792, 3.655, 7.505], [5.012, 0.698, 7.841], [2.661, 8.774, 8.566], [3.067, 4.83, 5.11], [4.954, 4.858, 12.124], [8.626, 5.834, 8.806], [2.158, 0.155, 20.294], [5.828, 2.859, 19.869], [2.174, 2.003, 23.889], [0.916, 7.117, 16.736], [2.001, 6.948, 18.567], [4.195, 4.732, 18.133], [7.423, 8.4, 23.462], [2.172, 5.814, 22.366], [0.423, 8.401, 23.464], [0.423, 3.15, 23.464], [7.423, 6.927, 22.074], [9.162, 0.178, 20.28], [0.422, 9.652, 21.879], [4.213, 0.186, 17.807], [0.424, 1.679, 22.074], [5.674, 7.255, 23.888], [0.424, 4.402, 21.881], [3.91, 3.706, 16.269], [9.171, 9.694, 23.835], [7.048, 7.82, 19.204], [2.143, 9.198, 18.212], [0.03, 3.759, 13.769], [9.172, 2.003, 23.888], [5.644, 4.9, 15.834], [3.924, 8.4, 23.465], [7.422, 1.678, 22.074], [3.824, 9.725, 19.65], [5.672, 5.814, 22.366], [0.518, 5.168, 18.166], [2.284, 3.001, 19.739], [5.593, 5.51, 20.24], [4.021, 7.77, 19.44], [2.172, 7.254, 23.89], [2.742, 2.153, 16.698], [5.672, 0.565, 22.363], [9.173, 7.253, 23.889], [5.65, 10.469, 20.182], [2.141, 5.652, 20.201], [3.921, 4.4, 21.883], [0.397, 9.8, 19.561], [7.422, 9.651, 21.878], [7.423, 3.872, 16.319], [3.921, 9.65, 21.88], [8.23, 0.194, 15.323], [2.17, 9.695, 23.838], [2.172, 0.565, 22.364], [0.423, 6.928, 22.075], [9.173, 0.565, 22.363], [5.673, 2.004, 23.888], [5.672, 4.446, 23.84], [8.817, 5.455, 16.192], [9.015, 5.7, 20.172], [7.423, 3.15, 23.464], [3.923, 1.678, 22.075], [7.168, 0.418, 17.934], [3.922, 6.927, 22.078], [7.42, 4.401, 21.881], [2.17, 4.445, 23.841], [7.519, 3.976, 19.868], [9.173, 5.814, 22.365], [7.468, 9.73, 19.637], [9.135, 9.293, 18.178], [0.337, 7.783, 19.444], [2.132, 0.316, 16.805], [4.117, 3.843, 19.91], [9.172, 4.443, 23.837], [2.766, 9.686, 14.993], [5.361, 6.548, 18.414], [5.673, 9.696, 23.837], [0.604, 4.02, 19.813], [9.178, 0.629, 17.007], [3.923, 3.15, 23.465], [3.572, 6.967, 17.16], [7.218, 5.017, 18.166], [0.583, 6.662, 14.038], [5.737, 2.568, 16.851], [8.985, 6.843, 18.35], [6.337, 7.308, 16.733], [8.956, 3.236, 11.747], [9.083, 2.808, 13.451], [5.836, 6.551, 15.244], [4.211, 3.414, 12.794], [1.508, 0.283, 13.07], [0.51, 0.706, 18.025], [2.399, 4.931, 15.624], [6.563, 8.042, 11.652], [9.294, 3.103, 19.78], [8.809, 2.58, 16.959], [2.52, 7.322, 15.321], [6.788, 6.238, 13.807], [5.683, 0.832, 17.074], [4.384, 7.125, 14.491], [0.277, 4.912, 15.765], [7.751, 3.248, 14.424], [5.653, 0.069, 15.492], [0.976, 4.042, 11.414]]}, "structure_after_r2SCAN": {"cell_angstrom": [10.5, 10.5, 29.0], "elements": "O O O O O Si O Si O O O O Si O Si O Si O Si O O O O Si O Si Si Si O Si O O O Si O Si Si O Si Si O O Si O O Si O Si O O O O O O O Si Si O O O O Si O O O O O O Si O O Si O O O O Hf O Hf Hf Hf Hf O O O O O O O Hf O O O O O O Hf O Hf Hf O O O O O O Hf O O O O Hf O Hf O O O Hf O Hf O O O O Hf O O O O O Hf Hf Hf O O Hf Hf O O Hf O Hf Hf Hf O O O O Ce O O Ge Ge Ge O O O O O O Ce O Ge O Ce O O Ce", "tags": "111010001010100110011111111010010001111111010010001100111010000001000010112111222221212221211121221211112122112121212222221122122212111112112112111111111111111111111111", "positions_angstrom": [[2.599, 3.052, 12.083], [2.432, 7.731, 9.773], [6.853, 3.843, 10.257], [7.817, 4.798, 7.876], [0.303, 0.3, 15.424], [1.522, 1.25, 6.125], [5.402, 3.393, 7.619], [4.64, 0.647, 6.256], [5.304, 2.204, 11.881], [2.52, 8.545, 5.305], [4.176, 4.158, 9.688], [1.077, 5.396, 6.606], [4.983, 10.173, 9.137], [9.558, 6.74, 7.837], [8.636, 4.002, 6.72], [0.78, 2.762, 9.715], [2.005, 7.382, 11.29], [3.071, 0.876, 6.011], [10.462, 2.067, 8.479], [2.704, 8.264, 12.519], [2.166, 5.792, 11.457], [7.83, 7.008, 9.551], [0.436, 7.744, 11.47], [8.406, 3.325, 10.192], [9.517, 0.868, 13.078], [7.234, 7.395, 12.934], [2.803, 9.75, 13.26], [1.106, 8.886, 6.022], [4.161, 2.735, 14.304], [4.436, 5.568, 5.624], [0.708, 10.421, 5.562], [8.918, 1.984, 9.351], [4.964, 9.688, 5.623], [10.241, 6.297, 6.418], [1.336, 2.779, 5.52], [6.863, 10.048, 14.413], [5.46, 4.679, 10.564], [6.68, 0.263, 12.962], [0.096, -0.058, 13.838], [5.425, 0.623, 12.016], [5.504, 6.187, 9.973], [9.294, 4.747, 9.85], [2.011, 4.146, 6.152], [5.645, 0.263, 10.464], [1.316, 8.785, 7.649], [4.153, 4.334, 8.104], [10.237, 8.863, 13.791], [5.995, 3.208, 6.095], [0.04, 7.7, 5.64], [4.352, 5.691, 7.245], [6.987, 8.472, 14.1], [8.745, 7.147, 12.478], [7.597, 3.036, 5.989], [9.241, 5.176, 5.75], [3.348, 10.033, 9.317], [10.236, 7.497, 12.922], [6.385, 7.533, 10.044], [9.753, 3.099, 7.461], [5.812, 8.732, 9.113], [5.626, 4.54, 5.23], [3.855, 8.33, 7.544], [4.02, 8.399, 5.914], [4.667, 7.1, 5.178], [5.421, 1.825, 5.491], [1.115, 1.322, 7.67], [4.103, -0.054, 12.655], [2.792, 3.655, 7.505], [5.012, 0.698, 7.841], [2.661, 8.774, 8.566], [3.067, 4.83, 5.11], [4.975, 4.729, 12.106], [8.626, 5.834, 8.806], [2.025, -0.213, 20.11], [5.64, 2.524, 19.651], [2.029, 1.624, 23.702], [0.874, 6.798, 16.482], [1.906, 6.592, 18.349], [4.023, 4.46, 17.95], [7.279, 8.022, 23.275], [2.027, 5.436, 22.18], [0.278, 8.023, 23.278], [0.279, 2.772, 23.277], [7.279, 6.549, 21.887], [9.028, -0.186, 20.088], [0.278, 9.274, 21.693], [4.084, -0.092, 17.657], [0.279, 1.301, 21.887], [5.529, 6.877, 23.701], [0.279, 4.024, 21.694], [3.8, 3.439, 16.102], [9.026, 9.316, 23.648], [6.932, 7.457, 19.063], [2.034, 8.866, 18.019], [0.034, 3.412, 13.717], [9.027, 1.624, 23.701], [5.559, 4.624, 15.624], [3.779, 8.022, 23.278], [7.277, 1.299, 21.887], [3.69, 9.362, 19.48], [5.528, 5.436, 22.179], [0.47, 4.844, 17.946], [2.114, 2.66, 19.548], [5.463, 5.152, 20.055], [3.888, 7.409, 19.265], [2.028, 6.875, 23.703], [2.621, 1.916, 16.572], [5.527, 0.186, 22.177], [9.028, 6.875, 23.702], [5.511, 10.102, 20.001], [2.024, 5.295, 20.007], [3.776, 4.022, 21.696], [0.276, 9.424, 19.395], [7.278, 9.273, 21.691], [7.325, 3.572, 16.178], [3.776, 9.272, 21.694], [8.189, -0.046, 15.196], [2.026, 9.317, 23.651], [2.027, 0.187, 22.178], [0.278, 6.55, 21.888], [9.028, 0.187, 22.176], [5.528, 1.626, 23.702], [5.527, 4.068, 23.653], [8.743, 5.134, 16.097], [8.898, 5.358, 19.967], [7.278, 2.771, 23.278], [3.778, 1.3, 21.888], [7.036, 0.084, 17.794], [3.778, 6.548, 21.891], [7.276, 4.023, 21.694], [2.025, 4.067, 23.654], [7.342, 3.619, 19.691], [9.028, 5.436, 22.178], [7.325, 9.372, 19.484], [9.0, 8.923, 18.01], [0.249, 7.409, 19.218], [2.019, 0.07, 16.697], [3.932, 3.525, 19.719], [9.028, 4.065, 23.651], [2.731, 9.502, 14.895], [5.268, 6.215, 18.245], [5.529, 9.317, 23.65], [0.451, 3.7, 19.623], [9.054, 0.331, 16.921], [3.778, 2.771, 23.278], [3.539, 6.712, 16.943], [7.056, 4.695, 18.0], [0.489, 6.339, 13.77], [5.62, 2.298, 16.706], [8.827, 6.513, 18.156], [6.339, 6.983, 16.608], [8.966, 3.142, 11.692], [9.061, 2.525, 13.337], [5.84, 6.283, 15.091], [4.217, 3.259, 12.702], [1.478, 0.133, 12.976], [0.38, 0.384, 17.906], [2.382, 4.716, 15.366], [6.439, 7.922, 11.617], [9.141, 2.783, 19.604], [8.62, 2.254, 16.889], [2.553, 7.102, 15.1], [6.877, 6.017, 13.696], [5.56, 0.567, 16.954], [4.448, 6.956, 14.304], [0.243, 4.727, 15.594], [7.722, 2.956, 14.298], [5.578, -0.173, 15.362], [0.948, 4.014, 11.466]]}, "run_times": ["melt and quench of 2 cells with the learned potential PET-MAD, 64 runs (168 atoms): 2,917 to 5,629 s each on 4 vCPUs (AMD EPYC, Intel Xeon).", "r²SCAN relaxation, 128 runs (168 atoms): 474 to 12,619 s each on 16 vCPUs (AMD EPYC, Intel Xeon).", "HSE06 single point, 4 runs (168 atoms): 518 to 1,249 s each on 16 vCPUs (AMD EPYC, Intel Xeon)."]}